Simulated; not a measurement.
{"formula": "HfZnPN", "space_group": "R-3m", "property": "effective masses", "method": {"name": "r²SCAN without spin–orbit coupling or phonons, as the bare bands' conductivity masses, averaged over each edge's carriers at 300 K", "program": "The DFT code and BoltzTraP2 26.3.1"}, "notes": ["A carrier's mass is the harmonic mean over directions.", "The distance to the next band is the least at one k-point, among the states within 0.1 eV of the edge.", "Spin–orbit coupling splits a degenerate valence top, and can make the holes' density-of-states mass lighter.", "Coordinates of k are in the reciprocal axes of the conventional cell."], "caution": "Some of these results are doubtful; see the notes after them.", "values": {"electron_mass_mₑ": 0.71, "electron_masses_by_direction_mₑ": {"in the ab plane": 0.6, "along c": 1.1}, "electron_density_of_states_mass_mₑ": 2.1, "effective_density_of_conduction_states_at_300_K_per_cm3": 7.7e+19, "conduction_bottom_at": "near k = (0.31, 0.31, 0)", "distance_to_the_next_conduction_band_eV": 0.92, "hole_mass_mₑ": 0.37, "hole_masses_by_direction_mₑ": {"in the ab plane": 0.28, "along c": 1.1}, "hole_density_of_states_mass_mₑ": 0.84, "effective_density_of_valence_states_at_300_K_per_cm3": 1.9e+19, "valence_top_at": "zone-boundary point k = (0, 0, 1.5)", "distance_to_the_next_valence_band_eV": 0.0}, "structure": {"cell": {"a": 3.719, "c": 29.768}, "sites": [["Hf", "6c", 0, 0, 0.1245], ["Zn", "6c", 0, 0, 0.3048], ["P", "6c", 0, 0, 0.3911], ["N", "6c", 0, 0, 0.1953]], "relaxed_in": "r²SCAN", "starting_structure": "a calculated one from the Alexandria database"}, "ground_state": {"method": "r²SCAN", "program": "dft", "energy_above_hull_meV_per_atom": 40, "magnetic_order": "none"}, "notes_on_the_results": {"notes": ["Two bands meet at the valence top, to within 5 meV.", "The gap of these bands, 0.40 eV, is well under HSE06's with spin–orbit coupling, 0.79, so a light band's mass is probably too light.", "The remaining notes are on the crystal's structure and ground state.", "In r²SCAN, a gap as narrow as this crystal's is often half the real one, or less."], "on_the_method": {"known_error": "These bands' gap is far from HSE06's, which our tests don't cover, and a light band's mass can then be off by a factor of two or more."}}, "run_times": {"this_property": ["r²SCAN single point with band energies, 4 runs (8 atoms, 242 k-points): from 5 s (bands at 2 k-points) to 21 s (bands at 155 k-points) on 4 vCPUs (AMD EPYC), summing to 58 s.", "r²SCAN single point with band energies, 3 runs (8 atoms, 242 k-points): from 11 s (bands at 241 k-points) to 12 s (bands at 320 k-points) on 16 vCPUs (AMD EPYC), summing to 34 s.", "BoltzTraP2, band interpolation and Boltzmann transport (8 atoms, 3 bands, 605 irreducible k-points): 45 s on 4 vCPUs (AMD EPYC).", "Together these used 16 vCPU-minutes."]}}